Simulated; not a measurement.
{"formula": "C21H14BrClN2", "space_group": "P-1", "property": "point defect", "of": {"defect": "F on Cl's site"}, "method": {"name": "r²SCAN+rVV10 supercell at one k-point, searched from several starting structures in PBEsol, corrected for its size, and set against HSE06's band edges", "program": "VASP 6.6.1, with our DFT code for the band edges and the permittivity, and pydefect 0.10.1 for the correction"}, "notes": ["Charges from +2 to −2 were calculated, in a supercell of 156 atoms whose images lie 10.3 Å apart. There, at one mean-value k-point, away from Γ, VASP relaxed 16 defect structures with PBEsol, and then, with r²SCAN+rVV10, the best at each charge that the defect held. A relaxation stops, often at its first step in the second functional, once it is predicted to gain under 4 meV more in the first or 8 meV in the second, and that gain is counted. One that runs out of steps may have up to 50 meV left. The size correction (after Kumagai and Oba) uses a static permittivity of 2.6 to 4.2 by axis.", "An electron that might trap itself beside it wasn't sought. Only the nearest neighbours are listed, so longer bonds may be left out. HSE06 often makes so wide a gap too narrow, by a few tenths of an eV or, in the widest, by over 2 eV, so levels may lie further from one edge or both than is given, and one just inside the true gap may be missed. The edges' error also passes into the formation energies of charged states, and of those with a shallow or localised carrier.", "The remaining notes are on the crystal's structure and ground state.", "In a crystal of molecules, the gap in r²SCAN+rVV10 was typically 35 to 45% narrower than by G₀W₀ in our tests."], "caution": "Some of these results are doubtful; see the notes after them.", "values": {"host_band_gap_eV": 4.02, "stable_charges": [0], "transition_levels": [], "formation_energy_with_fermi_level_at_valence_band_top_eV": {"0": -0.07}, "formation_energy_with_fermi_level_in_mid_gap_eV": -0.07, "growth_for_these_energies": {"chemical_potentials_from_elements_at_0_K_eV": {"F": -3.42, "Cl": -1.92}, "in_equilibrium_with": ["the phases into which the crystal would decompose, in its place", "elemental C", "solid CH₄ from the Materials Project", "solid NH₄Cl from the Materials Project", "solid NH₄F from the Materials Project"]}}, "structure": {"cell": {"a": 5.809, "b": 8.802, "c": 16.182, "alpha": 85.43, "beta": 85.9, "gamma": 87.03}, "sites": [["C", "2i", 0.0049, 0.2645, 0.3325], ["C", "2i", 0.026, 0.6347, 0.2248], ["C", "2i", 0.0442, 0.0752, 0.851], ["C", "2i", 0.0648, 0.6368, 0.7327], ["C", "2i", 0.1664, 0.8447, 0.1353], ["C", "2i", 0.1757, 0.3395, 0.3689], ["C", "2i", 0.1865, 0.2877, 0.762], ["C", "2i", 0.19, 0.6022, 0.8778], ["C", "2i", 0.2029, 0.6991, 0.1734], ["C", "2i", 0.2205, 0.142, 0.8], ["C", "2i", 0.2253, 0.6608, 0.7952], ["C", "2i", 0.2276, 0.1691, 0.4968], ["C", "2i", 0.3092, 0.2844, 0.4392], ["C", "2i", 0.3352, 0.6365, 0.9375], ["C", "2i", 0.3536, 0.1161, 0.5635], ["C", "2i", 0.352, 0.7053, 0.4825], ["C", "2i", 0.413, 0.7529, 0.7735], ["C", "2i", 0.4392, 0.2132, 0.1676], ["C", "2i", 0.4362, 0.8213, 0.4272], ["C", "2i", 0.4813, 0.2709, 0.0858], ["C", "2i", 0.4795, 0.6538, 0.5493], ["H", "2i", 0.0509, 0.8496, 0.6519], ["H", "2i", 0.0446, 0.5322, 0.8965], ["H", "2i", 0.0719, 0.9614, 0.8807], ["H", "2i", 0.0626, 0.1214, 0.4896], ["H", "2i", 0.1906, 0.6555, 0.4728], ["H", "2i", 0.3028, 0.8957, 0.0947], ["H", "2i", 0.3031, 0.5937, 1.0017], ["H", "2i", 0.322, 0.3402, 0.7215], ["H", "2i", 0.2911, 0.0265, 0.6079], ["H", "2i", 0.2942, 0.1422, 0.1853], ["H", "2i", 0.3671, 0.636, 0.1644], ["H", "2i", 0.3851, 0.0808, 0.7896], ["H", "2i", 0.4154, 0.564, 0.5932], ["H", "2i", 0.4448, 0.7981, 0.7097], ["N", "2i", 0.0638, 0.4891, 0.2677], ["N", "2i", 0.2101, 0.4768, 0.3294], ["Br", "2i", 0.2896, 0.2184, 0.0029], ["Cl", "2i", 0.2735, 0.8916, 0.3454]], "relaxed_in": "r²SCAN+rVV10", "starting_structure": "a measured one from the Crystallography Open Database"}, "ground_state": {"method": "r²SCAN+rVV10", "program": "our DFT code", "energy_above_hull_meV_per_atom": 283, "magnetic_order": "none"}, "notes_on_the_results": {"notes": ["Aligned by the mean electrostatic potential, HSE06's valence-band top lies 0.35 eV below r²SCAN+rVV10's, and its conduction-band bottom 0.36 eV above r²SCAN+rVV10's, whose gap is 3.30 eV with the supercell's settings. Unless it is said below, a deep level stays put while those edges move, so its depth changes by that edge's shift.", "The defect is neutral at every Fermi level, with no level in the gap.", "At a charge of 0, it has 1 C at 1.37 Å, where Cl had 1 C at 1.74 Å, and lies 0.4 Å off the site.", "By these energies the crystal can't form from Br₂, Cl₂, H₂ and N₂ at 1000 K and 1 bar (−1.08 eV for Br, −1.20 eV for Cl, −0.71 eV for H and −1.03 eV for N), so, of the growths that its competing phases allow, the one that needs the least of those gases is taken, whether or not it is the best. These energies put the crystal 283 meV per atom above its competing phases of other formulas, so it is taken as level with them, which narrows the chemical potentials' range or fixes them.", "With the Fermi level at the valence-band top, the formation energy is 9.84 eV at a charge of −2. By these runs that charge is never stable, and in a larger cell the defect may not keep it.", "No growth is in equilibrium with so unstable a crystal. Its own atoms' chemical potentials are on average 0.28 eV higher than those that are used, and one element's may be many times that, which would shift the formation energies, but not the levels. When neutral it costs about nothing, so it mixes freely with the host.", "The remaining notes are on the crystal's structure and ground state.", "Its volume ends 7% smaller than in the measured structure from which it began. The calculation leaves out thermal and zero-point expansion."], "on_the_method": {"known_error": "This sort of defect wasn't checked systematically, but donors' levels deeper than 0.1 eV were 0.4 eV from measured ones on average, and anion vacancies' 0.6 eV; formation energies were 0.5 eV off for Schottky and Frenkel pairs, nearly all in halides, and a like calculation of neutral oxygen vacancies was 0.8 eV off."}}, "run_times": {"this_property": ["Our DFT code, r²SCAN single point, 2 runs (78 atoms): 12 s (12 k-points) and 40 s (56 k-points) on 16 vCPUs (Intel Xeon).", "Our DFT code, r²SCAN single point with band energies, 4 runs (78 atoms): from 16 s (24 k-points, bands at 4 k-points) to 74 s (12 k-points, bands at 59 k-points) on 16 vCPUs (Intel Xeon), summing to 2.6 min.", "Our DFT code, HSE06 single point with band energies (78 atoms, 8 k-points, bands at 4 k-points): 5.5 min on 32 vCPUs (Intel Xeon).", "Our DFT code, r²SCAN DFPT Γ-point phonons, permittivity and Born charges with their ground state (78 atoms, 12 k-points, further k-points of its own for the field's response): 4.8 min on 16 vCPUs (Intel Xeon).", "pydefect, finite-size charge corrections, 15 runs: 2 to 4 s each on 4 vCPUs, summing to 35 s.", "Its runs, timed or not, include those on the perfect crystal, and any on an element, but not those behind its hull of competing phases."]}}